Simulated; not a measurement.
{"formula": "KAcSeS", "space_group": "R3m", "property": "Bader charges", "method": {"name": "r²SCAN+rVV10, with Bader's analysis of the density", "program": "our DFT code", "known_error": "In our tests on over 100 crystals, our DFT code's and VASP's mean charges of an element differed by 0.01 e in the median, and by about 0.3 e at most, in perchlorates, where our DFT code's match a calculation with all the electrons."}, "notes": ["A Bader charge is not an oxidation state: in a salt it's usually smaller, and in an alloy it also counts how the atoms share the space.", "Our own script averages the atoms' charges, and gives any maximum of the density on a bond between two like atoms of a non-metal or metalloid to those atoms.", "The values leave out spin–orbit coupling.", "The remaining notes are on the crystal's structure and ground state.", "The gap in r²SCAN+rVV10 is typically 20 to 30% too narrow, by our tests.", "With spin–orbit coupling a gap in r²SCAN+rVV10 is usually too narrow, so it needn't be nearer the real one than the gap without."], "structure": {"cell": {"a": 4.48, "c": 22.297}, "sites": [["K", "3a", 0, 0, 0], ["Ac", "3a", 0, 0, 0.4951], ["Se", "3a", 0, 0, 0.2397], ["S", "3a", 0, 0, 0.7595]], "relaxed_in": "r²SCAN+rVV10", "starting_structure": "a calculated one from the Alexandria database"}, "values": {"mean_charges_e": {"K": 0.81, "Ac": 2.03, "Se": -1.4, "S": -1.44}, "mean_basin_volumes_Å3": {"K": 22.0, "Ac": 25.7, "Se": 42.8, "S": 38.6}}, "ground_state": {"method": "r²SCAN+rVV10", "program": "our DFT code", "energy_above_hull_meV_per_atom": 3, "magnetic_order": "none"}, "run_times": {"this_property": ["Our DFT code, r²SCAN+rVV10 single point with Bader charges (4 atoms, 338 k-points): 35 s on 4 vCPUs (Intel Xeon)."]}}